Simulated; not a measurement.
{"property": "adsorption energy", "adsorbate": "aniline", "adsorbate_name": "aniline", "adsorbate_formula": "C6H7N", "surface": "bare monoclinic HfO₂(001)", "series": ["Adsorption of aniline on bare HfO₂, changing its form and face", "Adsorption of aniline on monoclinic HfO₂(001), changing how the surface is ended"], "definition": "The energy of the slab with one adsorbate, less those of the relaxed clean slab and the free adsorbate, so that a negative one means binding. It has no zero-point, thermal or spin–orbit term.", "method": "Plane-wave PAW DFT, with a dipole correction and Gaussian smearing of 0.01 eV, extrapolated to none. r²SCAN+rVV10 relaxed the slabs at a cutoff of 570 eV with the Γ point. rev-vdW-DF2, RPBE-D3, HSE06-D3 and ωB97M-V are self-consistent single points on those structures, at 510 eV (570 for ωB97M-V). D3 is the dftd3 library's, with zero damping for RPBE and Becke–Johnson damping for HSE06. The free adsorbate is in a box, at Γ, relaxed from a conformer that the learned potential OrbMol chose. The DFT code's cutoffs are the middle of a smooth edge, and its single points have its search for lower electronic states. The slab's runs have no spin, and that with the adsorbate was tested for a magnetic state.", "slab": "The slab was cut from the bulk crystal, with 4 trilayers, of which the lowest is held. Its back is bare and relaxed. Its cell has 64 O and 32 Hf, and one adsorbate on one side, which is 0.95 per nm².", "search": "The learned potential PET-MAD with D3 and another learned potential proposed poses from 240 starts and 64 further moves. DFT took a few steps in 10 trials, and went on to relax 4. The search was for the whole molecule, and didn't look for its reactions, whose products may lie much lower. Starts were put in contact, so a barrier may lie between the gas and a structure here.", "known_errors": "Against 25 measured energies of small molecules on bare MgO, TiO₂ and ZnO, r²SCAN+rVV10 passed our check. It missed them by 0.12 eV on average (20% of their mean), always binding too strongly, and changes between like cases by 0.08 eV (23%). The other methods' errors in the energies were 9% in rev-vdW-DF2, 17% in RPBE-D3, 24% in HSE06-D3 and 19% in ωB97M-V. In 76 adsorptions of molecules on silicon and, less often, its oxide and nitride, mostly weak ones, the mean differences from our values corrected to CCSD(T) were 8% (0.05 eV) for r²SCAN+rVV10, 10% for rev-vdW-DF2, 12% for ωB97M-V, 15% for RPBE-D3 and 17% for HSE06-D3. In 70 random cases, two searches that were at least as thorough as this one differed by over 0.05 eV in five (by up to 1.2 eV, or about 50%), and in a sixth only one of them found a minimum with the molecule whole. So a lower structure is missed in a few per cent or more. In 25 cases, 1.3 to 2 times the area moved the energy by 0.02 eV on average (1%), and 0.19 at most. In 27 cases on nine crystalline faces, a slab half as thick again moved it by 0.01 eV on average (1%) and 0.08 at most, but on rutile TiO₂(110) the thickness moved it by up to 0.3 eV (12%).", "notes": ["The energies here count from a higher, metastable form."], "adsorption_energy_eV": {"r²SCAN+rVV10": -1.66, "rev-vdW-DF2": -1.43, "RPBE-D3": -1.34, "HSE06-D3": -1.73, "ωB97M-V": -1.75}, "agreement": "The 5 functionals agree on the sign. They span 0.41 eV, or 25% of r²SCAN+rVV10's value.", "log10_of_the_desorption_rate_per_s": {"about": "Only an estimate, which takes the binding energy for the barrier. Its prefactor of 1e16 per second is assumed, and could be off by two or three powers of ten. Each 0.1 eV of error in the energy is about another, and r²SCAN+rVV10 mostly binds too strongly, so the true rate is probably higher, and may lie outside the range. A reaction may come first.", "150 °C": {"r²SCAN+rVV10": -4, "range_over_the_functionals": [-5, 0]}, "300 °C": {"r²SCAN+rVV10": 1, "range_over_the_functionals": [1, 4]}}, "in_r²SCAN+rVV10": {"geometry": {"about": "A bond here is a distance within 0.4 Å of the sum of two covalent radii, or 0.3 Å with H.", "binding": "Its N is bonded to 1 Hf of the surface. It donates 1 hydrogen bond.", "bonds_to_the_surface": {"adsorbate N (which had bonds to 1 C and 2 H) to surface Hf (which had bonds to 5 O)": {"ang": [2.37], "bond_index_ICOBI": [0.36]}}, "hydrogen_bonds_ang": [{"adsorbate N–H···O": 2.15}], "height_of_its_lowest_N_over_the_outermost_O_ang": 1.36, "its_most_changed_bonds_free_and_adsorbed_ang": {"C–N": [[1.39, 1.441]], "N–H": [[1.007, 1.024], [1.007, 1.018]]}, "angles_free_and_adsorbed_deg": {"at its bonded N": [[112.3, 115.4, 115.4], [110.0, 110.6, 113.0]]}, "largest_move_in_the_slab_but_for_H_ang": {"O": 0.2}, "shortest_distance_to_its_periodic_images_ang": 5.72}, "parts_of_the_energy_eV": {"straining_the_slab": 0.26, "straining_the_adsorbate": 0.09, "between_its_periodic_images_without_the_slab": 0.0, "joining_the_two_in_those_shapes": -2.01}, "rVV10's_term_within_the_whole_eV": -0.42, "bader_charges_e": {"net_on_the_adsorbate's_atoms": 0.08, "at_its_closest_bonds_before_and_after": {"adsorbate N (which had bonds to 1 C and 2 H)": [-1.15, -1.22], "surface Hf (which had bonds to 5 O)": [2.65, 2.67]}}, "dipole_of_the_free_adsorbate_debye": 1.7, "shift_of_the_vacuum_level_on_adsorption_eV": -0.81, "structure": {"about": "In Å, from the slab's nearest atom, with z along the outward normal.", "cell_ang": [[10.179, 0.0, 0.0], [0.0, 10.368, 0.0], [0.0, 0.0, 31.0]], "adsorbate": ["N 0.53 2.77 1.19", "C 1.60 3.17 2.07", "C 2.49 2.20 2.54", "C 3.61 2.59 3.25", "C 3.85 3.94 3.51", "C 2.95 4.89 3.06", "C 1.82 4.51 2.34", "H 0.44 1.76 1.16", "H -0.36 3.19 1.44", "H 2.32 1.16 2.31", "H 4.31 1.84 3.60", "H 4.73 4.24 4.06", "H 3.12 5.94 3.26", "H 1.12 5.25 1.97"], "nearest_atoms_of_the_slab": ["O 0.00 0.00 0.00", "O -0.07 5.22 -0.03", "Hf 1.18 3.82 -0.84", "O -2.35 2.61 -0.30", "O 2.85 2.60 -0.44", "Hf -1.18 1.25 -1.16", "O 0.41 2.33 -2.04", "O 2.69 7.79 -0.27", "O 5.06 5.15 -0.02", "Hf 1.19 -1.31 -0.92", "O 5.08 -0.10 -0.03", "O 2.42 5.16 -1.63", "Hf 3.97 1.18 -1.20"]}}, "orbital_levels_from_the_vacuum_eV": {"about": "A thin slab's edges differ from a thick crystal's, and may be those of either face. An empty level within 1.2 eV of the vacuum is left out.", "r²SCAN+rVV10": {"clean_slab_over_the_whole_zone": {"highest_filled": -7.39, "lowest_empty": -3.16}, "free_adsorbate": {"highest_filled": -5.13}, "with_the_adsorbate_on_the_mesh": {"highest_filled": -6.19, "lowest_empty": -2.34, "shares_of_those_on_the_adsorbate": [0.78, 0.0]}}, "HSE06": {"clean_slab_over_the_whole_zone": {"highest_filled": -8.09, "lowest_empty": -2.76}, "free_adsorbate": {"highest_filled": -5.62}, "with_the_adsorbate_on_the_mesh": {"highest_filled": -6.65, "lowest_empty": -1.95, "shares_of_those_on_the_adsorbate": [0.86, 0.0]}}}, "runs_below": "They are those on the slab with its adsorbate, and any that ran out of memory. The references' had like inputs, and are left out with their warnings. The first steps were stopped after six on purpose, which the DFT code can call a failure.", "run_times": ["relaxations with a learned potential, and not DFT (110 atoms): 38 s on one shared H100.", "search for poses with the learned potential PET-MAD-S 1.6.0 and D3 (110 atoms): 1,407 s on 16 vCPUs (AMD EPYC).", "r²SCAN+rVV10 first steps from several poses in the DFT code, 3 runs (110 atoms): 237 to 565 s each on 8 vCPUs (AMD EPYC).", "r²SCAN+rVV10 relaxation, 4 runs (110 atoms): 332 to 385 s each on 8 vCPUs (AMD EPYC).", "r²SCAN+rVV10 single point, 2 runs (110 atoms): 483 to 659 s each on 8 vCPUs (AMD EPYC).", "rev-vdW-DF2 and RPBE single points (110 atoms): 45 s on 8 vCPUs (AMD EPYC).", "HSE06 single point (110 atoms): 20 s on one H100.", "ωB97M-V single point (110 atoms): 27 s on one H200."]}